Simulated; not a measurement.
{"formula": "CsAm(SO4)2", "space_group": "P-3", "property": "effective masses", "method": {"name": "r²SCAN without spin–orbit coupling or phonons, as the bare bands' conductivity masses, averaged over each edge's carriers at 300 K", "program": "The DFT code and BoltzTraP2 26.3.1"}, "notes": ["A carrier's mass is the harmonic mean over directions.", "The distance to the next band is the least at one k-point, among the states within 0.1 eV of the edge.", "The masses are averaged over magnetic domains.", "The moments are held in their order, which a real crystal may have lost at 300 K. Another order, even of nearly the same energy, can halve or double a heavy mass.", "Values are capped at 50 mₑ. A heavier mass is only rough, and the interpolation's noise can make it far too light.", "In reality an actinide's 5f bands are much changed by spin–orbit coupling and by correlation, which are left out, so the figures for any edge that is made of them are only a rough guide.", "The remaining notes are on the crystal's structure and ground state.", "Nearly all the compounds of Am from which the hull is built are copies of like elements' compounds, so a missing competing phase is likelier than usual.", "A partly filled 5f shell has several states in r²SCAN, and a calculation can end in one that is up to 0.1 eV per atom above the lowest, with another gap and another ranking of the magnetic orders. In our tests against measurement, r²SCAN bound trivalent americium too weakly, by about 0.8 eV for each Am atom, and tetravalent by 0.4. So it can make americium divalent where it really isn't.", "The ground state's moments on americium are the spins alone, without the orbital moments that spin–orbit coupling brings. In trivalent americium, the usual kind, the orbital moment cancels the spin, so americium may really have no moment.", "r²SCAN puts the filled 5f levels of americium too high and the empty ones too low, so the real gap may be much wider than r²SCAN's, as it was by 1.5 to 2 eV in our tests of three dioxides.", "With spin–orbit coupling a gap in r²SCAN is usually too narrow, so it needn't be nearer the real one than the gap without.", "r²SCAN can choose the wrong magnetic order, or give one to a crystal that really has none."], "caution": "Some of these results are doubtful; see the notes after them.", "structure": {"cell": {"a": 5.389, "c": 8.798}, "sites": [["Cs", "1a", 0, 0, 0], ["Am", "1b", 0, 0, 0.5], ["S", "2d", "1/3", "2/3", 0.2795], ["O", "2d", "1/3", "2/3", 0.1147], ["O", "6g", 0.1032, 0.3866, 0.3394]], "relaxed_in": "r²SCAN", "starting_structure": "a guess, made by putting other elements into another crystal's structure, with its cell estimated from like compounds, by learned potentials and a fit to DFT's volumes"}, "values": {"electron_mass_mₑ": "over 50", "electron_masses_by_direction_mₑ": {"in the ab plane": 46, "along c": "over 50"}, "electron_density_of_states_mass_mₑ": 17, "effective_density_of_conduction_states_at_300_K_per_cm3": 1.8e+21, "distance_to_the_next_conduction_band_of_its_spin_eV": 2.6, "hole_mass_mₑ": 37, "hole_masses_by_direction_mₑ": {"in the ab plane": 25, "along c": "over 50"}, "hole_density_of_states_mass_mₑ": 20, "effective_density_of_valence_states_at_300_K_per_cm3": 2.2e+21, "distance_to_the_next_valence_band_of_its_spin_eV": 0.0}, "ground_state": {"method": "r²SCAN", "program": "dft", "energy_above_hull_meV_per_atom": 0, "magnetic_order": "antiferromagnetic"}, "notes_on_the_results": {"notes": ["Electrons: 45.7 mₑ in the ab plane and 1400 along c, with a harmonic mean of 67. Their density-of-states mass, with all bands and valleys, is 17.1 mₑ. At the edge's own wavevector, the next band of its spin lies 2.61 eV higher. Among the states within 0.1 eV of the edge, that vertical distance falls to about 2.60 eV.", "Holes: 24.8 mₑ in the ab plane and 2500 along c, with a harmonic mean of 37.0. Their density-of-states mass, with all bands and valleys, is 19.5 mₑ. At the edge's own wavevector, the next band of its spin lies 0.07 eV lower. Among the states within 0.1 eV of the edge, that vertical distance falls to zero.", "The gap of these bands, 0.79 eV, is well under HSE06's, 3.51, so their edges may be other states than the real ones, or have other shapes.", "The magnetic cell is twice as large as the crystal's primitive cell. That folds the bands, so the next band can be the same one, brought from another wavevector."], "on_the_method": {"known_error": "We have no test on magnets or on bands as narrow as its electrons' and holes', whose masses depend strongly on the functional, and whose real carriers often hop as small polarons."}}, "run_times": {"this_property": ["r²SCAN single point with band energies, 4 runs (24 atoms, 96 k-points, spin-polarised): from 3.1 min (bands at 68 k-points) to 11 min (bands at 320 k-points) on 16 vCPUs, summing to 24 min.", "BoltzTraP2, band interpolation and Boltzmann transport (24 atoms, 8 bands, 252 irreducible k-points): 3 s on 4 vCPUs (AMD EPYC).", "Together these used 6.4 vCPU-hours."]}}